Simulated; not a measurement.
{"subject": "Diffusion of one Nb adatom on Ag(100)", "series": ["Adatoms on Ag(100), in which the adatom changes", "Nb adatoms on metals' fcc (100) faces, in which the substrate's metal changes"], "substrate": "The cell has Ag₈₀ and one adatom, in 11.53 × 11.53 Å at 90°, and is 23.7 Å high. It was cut from the fcc crystal (a = 4.077 Å in r²SCAN+rVV10), with close-packed rows along x, and its lowest 32 atoms are held. The clean slab was relaxed in each semilocal method, also from one random shake, which found nothing lower by over 0.02 eV. No other reconstruction was tried, whatever the real face does.", "method": {"r²SCAN+rVV10": "Plane-wave PAW in the DFT code, with a cutoff of 450 eV (the middle of a smooth one), 3 × 3 k-points centred on Γ, Gaussian smearing of 0.15 eV extrapolated to zero, and a dipole correction. Spin is collinear, with a free moment. Each site and saddle is converged to 0.03 eV/Å on DFT's own forces, and each saddle's DFT curvature along its path is negative or nearly zero, unless a doubt says otherwise. Forces had an SCF tolerance of 1e-6 eV an atom, which is looser than the default. Each energy had the default, and the program's search for lower electronic states.", "PBEsol": "Converged in the same way at its own lattice constant (-0.6%), with a cutoff of 420 eV. Its points began at r²SCAN+rVV10's, and it had no search of its own for other sites or paths.", "RPBE": "Converged in the same way at its own lattice constant (+3.3%), with a cutoff of 420 eV. Its points began at r²SCAN+rVV10's, and it had no search of its own for other sites or paths.", "search": "The learned potential PET-MAD-S v1.6.0 and then PET-OMat-S v1.0.0, corrected to this case's 16 r²SCAN+rVV10 points, proposed the structures. From 4 unlike places it found 1 site and traced 1 path between sites, and 2 exchanges with one surface atom, of which DFT followed the lowest if it came within about 0.6 eV of the hops. Every energy here is DFT's, but which sites a saddle joins, and the stability of each point in other directions, rest on that corrected potential.", "left_out": "The energies have no zero-point or thermal part, and no spin–orbit coupling. The cell is neutral, and the surface has no defects but those named."}, "known_errors": ["Against 87 measured barriers on flat faces, mostly of metals, r²SCAN+rVV10's median error is 26% (0.08 eV), more often too high than too low, which misses our mark of 20%. Between cases that share an adatom or a substrate and differ by over 0.1 eV, it has the right order in 169 of 186 pairs, with a mean error of 47% of the mean difference. The measurements have errors too, and those of different laboratories sometimes differ severalfold. On the 67 that all three have, the median errors are 25% in r²SCAN+rVV10, 26% in PBEsol and 19% in RPBE.", "Against 26 measured adsorption energies of metal atoms, nearly all on metals, r²SCAN+rVV10's median error is 26% (0.53 eV; always guessing the measured median gives 15%), and it binds too strongly in 21. That misses our mark of 10%.", "A harder search from other starts, begun on another potential, was made for 24 random cases of this sort. It changed none of 31 barriers by over 0.03 eV, and 2 more had a value in only one of the searches. Rearranged structures are only met by chance, and it met one over 0.1 eV below the usual search's lowest in 1 of those cases. In one its lowest site was 1.6 eV (20%) higher.", "In 15 random cases on flat metals, two more layers with a finer k-mesh and more vacuum changed barriers by a mean of 0.01 eV (2% of their mean size) and at most 0.03 eV, and adsorption energies by a mean of 0.04 eV (1% or less of their mean size) and at most 0.14 eV. In 1 case the larger cell gave no barrier. In one more the two cells' lowest sites were unlike structures, 2.8 eV apart.", "In 11 random cases on flat metals, a wider cell changed barriers by a mean of 0.01 eV (3% of their mean size) and at most 0.07 eV, and adsorption energies by a mean of 0.04 eV (1% of their mean size) and at most 0.11 eV. In one more the two cells' lowest sites were unlike structures, 1.1 eV apart."], "meanings": "An adsorption energy is from the clean slab and the free atom, and is negative where the atom binds. A barrier for hopping is the highest saddle on the lowest route that was found from the adatom's lowest site to a copy of it, less that site's energy. A structure counts as rearranged, and not as a site, if an atom of the slab has left its place, or if the adatom lies over 2 Å below where it would touch the slab from above (by covalent radii). In an exchange the adatom takes a surface atom's place, and that atom becomes the adatom. Its barrier also counts from the lowest site.", "energies_eV": {"barrier for hopping, in the easiest direction": {"r²SCAN+rVV10": 0.582, "PBEsol": 0.728, "RPBE": 0.591}, "barrier for exchange with a surface atom": {"r²SCAN+rVV10": 0.565, "PBEsol": 0.508, "RPBE": 0.349}, "adsorption energy": {"r²SCAN+rVV10": -2.851, "PBEsol": -3.475, "RPBE": -2.479}, "energy after an exchange, from the adatom's lowest site": {"r²SCAN+rVV10": -0.933}}, "agreement_between_methods": ["The barrier for hopping spans 0.146 eV among these 3 methods, or 23% of their mean size.", "The adsorption energy spans 0.996 eV among these 3 methods, or 34% of their mean size.", "Of the easiest hop and exchange, exchange is lower in PBEsol and RPBE, while the two lie within 0.02 eV in r²SCAN+rVV10.", "They agree on the sign of each energy that more than one of them gives."], "rates_per_second": {"about": "At 25, 100, 250 and 400 °C, for crossing one copy of that saddle from the site that its barrier counts from, by transition-state theory with no tunnelling or recrossing. Every method takes r²SCAN+rVV10's prefactors, which treat the adatom alone, on a held slab, as a quantum harmonic oscillator. The prefactors haven't been checked against measurements, and an error of 0.1 eV in a barrier changes a rate 49-fold at 25 °C and 5.6-fold at 400 °C.", "hopping, in the easiest direction": {"prefactor": "2.8e12, 2.8e12, 2.8e12, 2.8e12 (from vibrations of 2.8, 2.8 and 3.6 THz at the site, and 2.6 and 3.9 THz across the saddle)", "r²SCAN+rVV10": "4.1e2, 3.8e4, 6.9e6, 1.2e8", "PBEsol": "1.4e0, 4.1e2, 2.7e5, 9.9e6", "RPBE": "2.9e2, 2.9e4, 5.6e6, 1.0e8", "fastest_over_slowest": "2.9e2, 94, 25, 12"}, "exchange with a surface atom": {"prefactor": "2.8e12, 2.8e12, 2.8e12, 2.8e12 (assumed to be that for hopping in the easiest direction, so these rates may be tenfold off or more)", "r²SCAN+rVV10": "7.9e2, 6.5e4, 1.0e7, 1.6e8", "PBEsol": "7.2e3, 3.8e5, 3.6e7, 4.4e8", "RPBE": "3.5e6, 5.4e7, 1.2e9, 6.8e9", "fastest_over_slowest": "4.5e3, 8.3e2, 1.2e2, 41"}}, "routes_in_r²SCAN+rVV10": {"barrier for hopping, in the easiest direction": "Routes of this height span the whole plane. On the corrected potential one of them has 1 move, of 2.9 Å, and advances by (2.9, 0.0) Å.", "barrier for exchange with a surface atom": "On the corrected potential the Ag atom that is pushed out ends 4.1 Å from where the adatom was."}, "sites_and_saddles_in_r²SCAN+rVV10": {"lowest site": {"place": "a fourfold hollow", "nearest_neighbours_A": "4 Ag at 2.79", "height_over_the_clean_slab's_outermost_atom_A": 1.83, "most_displaced_atom_of_the_slab": "Ag, by 0.08 Å", "adatom's_Bader_charge_e": 0.61, "adatom's_Hirshfeld_moment_muB": 3.3, "cell's_moment_muB": 3.84, "change_in_the_work_function_eV": -0.44, "atoms_around_the_adatom_A": "Nb 0.00 0.00 0.00; Ag -1.50 1.50 -1.82; Ag 1.50 1.50 -1.82; Ag -1.50 -1.50 -1.82; Ag 1.50 -1.50 -1.82; Ag 0.00 0.00 -3.80"}, "saddle of the hop": {"energy_over_the_lowest_site_eV": 0.582, "place": "a bridge", "nearest_neighbours_A": "2 Ag at 2.69", "height_over_the_clean_slab's_outermost_atom_A": 2.06, "most_displaced_atom_of_the_slab": "Ag, by 0.18 Å", "adatom's_Bader_charge_e": 0.5, "adatom's_Hirshfeld_moment_muB": 3.58, "cell's_moment_muB": 4.11, "change_in_the_work_function_eV": -0.5, "adatom's_rough_share_of_the_motion_along_the_path": 0.94, "atoms_around_the_adatom_A": "Nb 0.00 0.00 0.00; Ag -1.56 0.00 -2.19; Ag 1.57 0.00 -2.19; Ag -1.42 2.82 -1.99; Ag -1.42 -2.82 -1.99; Ag 1.43 2.83 -1.99; Ag 1.44 -2.83 -1.99"}, "saddle of the exchange": {"energy_over_the_lowest_site_eV": 0.565, "nearest_neighbours_A": "3 Ag at 2.69, 1 Ag at 2.90, 1 Ag at 3.20", "height_over_the_clean_slab's_outermost_atom_A": 1.3, "most_displaced_atom_of_the_slab": "Ag, by 1.49 Å, with its neighbours 2 Ag at 2.61, 1 Nb at 2.69, 1 Ag at 2.90, 1 Ag at 2.91 Å", "adatom's_Bader_charge_e": 0.74, "adatom's_Hirshfeld_moment_muB": 2.94, "cell's_moment_muB": 3.49, "change_in_the_work_function_eV": -0.16, "adatom's_rough_share_of_the_motion_along_the_path": 0.31, "atoms_around_the_adatom_A": "Nb 0.00 0.00 0.00; Ag 2.02 -1.16 -1.35; Ag -1.16 2.02 -1.35; Ag -1.88 -1.88 -0.43; Ag 1.84 1.84 -1.27; Ag 0.35 0.35 -3.16; Ag 0.42 -2.49 -3.25; Ag -2.49 0.42 -3.25"}, "end of the exchange": {"energy_over_the_lowest_site_eV": -0.933, "nearest_neighbours_A": "1 Ag at 2.78, 2 Ag at 2.89, 2 Ag at 2.90, 1 Ag at 2.91, 1 Ag at 2.92, 2 Ag at 2.95", "height_over_the_clean_slab's_outermost_atom_A": 0.06, "most_displaced_atom_of_the_slab": "Ag, by 2.80 Å, with its neighbours 3 Ag at 2.77, 1 Nb at 2.78 Å", "place": "in the place of the atom that it pushed out", "adatom's_Bader_charge_e": 0.95, "adatom's_Hirshfeld_moment_muB": 2.22, "cell's_moment_muB": 2.72, "change_in_the_work_function_eV": -0.09, "atoms_around_the_adatom_A": "Nb 0.00 0.00 0.00; Ag -1.48 -1.49 1.82; Ag -0.02 2.89 -0.07; Ag 2.89 -0.02 -0.07; Ag -1.46 1.41 -2.07; Ag 1.41 -1.46 -2.07; Ag 1.43 1.43 -2.09; Ag -1.46 -1.46 -2.07; Ag -2.95 0.00 0.00; Ag 0.00 -2.95 0.00; Ag 2.84 2.84 -0.06; Ag -2.88 2.85 -0.05; Ag 2.85 -2.88 -0.05; Ag -0.02 -0.02 -4.11; Ag -2.93 -2.93 -0.04"}}, "clean_surface": {"work_function_eV": {"r²SCAN+rVV10": 4.29, "PBEsol": 4.39, "RPBE": 4.06}, "top_layer's_d_band_centre_from_the_Fermi_level_eV": {"r²SCAN+rVV10": {"Ag": -4.38}}}, "free_atom": {"moment_muB": {"r²SCAN+rVV10": 5.0, "PBEsol": 5.0, "RPBE": 5.0}, "has_fractional_occupations_in": ["PBEsol"]}, "run_times": ["r²SCAN+rVV10 relaxation of a bulk metal in the DFT code (1 atoms): 8 s on 8 vCPUs (AMD EPYC).", "r²SCAN+rVV10 relaxation of a clean slab (80 atoms): 456 s on 16 vCPUs (AMD EPYC).", "search for sites and paths on the learned potential PET-MAD-S v1.6.0 (81 atoms): 119 s on 8 vCPUs (Intel Xeon).", "r²SCAN+rVV10 single points that steer the search in the DFT code, 4 runs (81 atoms): 15 to 35 s each on one H100.", "search for sites and paths on the learned potential PET-OMat-S v1.0.0, corrected to the DFT points so far, 3 runs (81 atoms): 111 to 218 s each on 8 vCPUs (AMD EPYC).", "r²SCAN+rVV10 points that settle a minimum, and its search for lower states, in the DFT code, 2 runs (81 atoms): 54 to 63 s each on one H100.", "r²SCAN+rVV10 points that settle a saddle, and its search for lower states, in the DFT code, 2 runs (81 atoms): 64 to 127 s each on one H100.", "r²SCAN+rVV10 single point of a clean slab, with the search for lower states, in the DFT code (80 atoms): 440 s on 16 vCPUs (AMD EPYC).", "r²SCAN+rVV10 states of a free atom in the DFT code (1 atoms): 89 s on 8 vCPUs (AMD EPYC).", "r²SCAN+rVV10 single points for the adatom's vibrations in the DFT code, 2 runs (81 atoms): 53 to 65 s each on one H100.", "PBEsol relaxation of a bulk metal in the DFT code (1 atoms): 8 s on 8 vCPUs (AMD EPYC).", "PBEsol relaxation of a clean slab, 2 runs (80 atoms): 26 to 237 s each on 16 vCPUs (AMD EPYC).", "PBEsol single point of a clean slab, with the search for lower states, in the DFT code (80 atoms): 247 s on 16 vCPUs (AMD EPYC).", "PBEsol states of a free atom in the DFT code (1 atoms): 28 s on 8 vCPUs (AMD EPYC).", "PBEsol points that settle a minimum, and its search for lower states, in the DFT code (81 atoms): 40 s on one H100.", "PBEsol points that settle a saddle, and its search for lower states, in the DFT code, 2 runs (81 atoms): 37 to 51 s each on one H100.", "RPBE relaxation of a bulk metal in the DFT code (1 atoms): 8 s on 8 vCPUs (AMD EPYC).", "RPBE relaxation of a clean slab, 2 runs (80 atoms): 24 to 261 s each on 16 vCPUs (AMD EPYC).", "RPBE single point of a clean slab, with the search for lower states, in the DFT code (80 atoms): 280 s on 16 vCPUs (AMD EPYC).", "RPBE states of a free atom in the DFT code (1 atoms): 17 s on 8 vCPUs (AMD EPYC).", "RPBE points that settle a minimum, and its search for lower states, in the DFT code (81 atoms): 37 s on one H100.", "RPBE points that settle a saddle, and its search for lower states, in the DFT code, 2 runs (81 atoms): 41 to 43 s each on one H100."]}